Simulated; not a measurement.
{"formula": "Sc4CoBi", "space_group": "C2/c", "property": "magnetic moments under pressure", "method": {"name": "r²SCAN, from cells of slightly less and more volume with the shape and atoms relaxed, at 0 K", "program": "dft", "known_error": "In our tests of r²SCAN on three strongly magnetic metals, the net moment's fall with pressure was within 12% of the measured one in two of them, but three times too small in YFe₂, and in 29 crystals whose d ln m/d ln V was 1 or more, another meta-GGA found no magnetic order in half, and typically differed by a factor of two in the rest."}, "notes": ["The values leave out spin–orbit coupling.", "The remaining notes are on the crystal's structure and ground state.", "r²SCAN puts the magnetic metals Cr, Fe and Co too low in energy beside many of their compounds, so one that has been made can seem unstable, most of all where that element is among its competing phases."], "caution": "Some of these results are doubtful; see the notes after them.", "structure": {"cell": {"a": 8.368, "b": 12.502, "c": 5.614, "beta": 112.78}, "sites": [["Sc", "8f", 0.1063, 0.1632, 0.0664], ["Sc", "8f", 0.2298, 0.4286, 0.3554], ["Co", "4e", 0, 0.9998, 0.25], ["Bi", "4e", 0, 0.6291, 0.25]], "relaxed_in": "r²SCAN", "starting_structure": "a calculated one from the Alexandria database"}, "values": {"log_moment_slope_with_log_volume": null, "hydrostatic_bulk_modulus_GPa": 58.7}, "ground_state": {"method": "r²SCAN", "program": "dft", "energy_above_hull_meV_per_atom": 40, "magnetic_order": "ferromagnetic", "kind_of_order_is_decided_in_this_method": false}, "notes_on_the_results": {"notes": ["With 2% less and more volume (steps of 0.02 in ln V), and the shape and atoms relaxed, in the same magnetic order, the pressure changes by +1.23 and −1.11 GPa, which is a bulk modulus of 58.7 GPa. Each 1% of volume changes a by 0.35%, b by 0.45% and c by 0.29%, and the angles too.", "The integral of the spin density's size, which is 0.12 μB per atom, changes by +8.60% when squeezed and by −14.71% when stretched. Those make no single slope, as where the spin state changes. The squeezed side alone gives a d ln m/d ln V of −4.30 and the stretched side −7.35, and neither counts as a result.", "The remaining notes are on the crystal's structure and ground state.", "The magnetic order is undecided, since the lowest states are too close to rank with confidence. DFT often gives a metal weak moments that the real one lacks, so this one's may not be real."]}, "run_times": {"this_property": ["r²SCAN relaxation in a fixed cell, 9 runs (12 atoms, 320 k-points, spin-polarised): from 2.6 min (2 steps) to 6.0 min (5 steps) on 16 vCPUs (Intel Xeon), summing to 37 min."]}}